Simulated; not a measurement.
{"formula": "Y4PBr6", "space_group": "Pbam", "property": "band gap", "method": {"name": "HSE06, without phonons or spin–orbit coupling", "program": "dft", "known_error": "In our tests HSE06 closed several narrow gaps, of up to 0.3 eV, and an optical one of 0.75 eV. A zero can also be false where the real crystal has a lower symmetry."}, "notes": ["The calculation keeps the crystal's symmetry, so it could miss a gap that needs orbitals or charges to order, or atoms to pair."], "structure": {"cell": {"a": 12.931, "b": 13.697, "c": 3.985}, "sites": [["Y", "4g", 0.1202, 0.1563, 0], ["Y", "4h", 0.1144, 0.9215, 0.5], ["P", "2a", 0, 0, 0], ["Br", "4g", 0.2531, 0.8345, 0], ["Br", "4h", 0.0039, 0.2603, 0.5], ["Br", "4h", 0.2392, 0.5846, 0.5]], "relaxed_in": "r²SCAN+rVV10", "starting_structure": "a guess, made by putting other elements into another crystal's structure, and relaxing or resizing it with learned potentials"}, "values": {"band_gap_eV": 0.0}, "ground_state": {"method": "r²SCAN+rVV10", "program": "dft", "energy_above_hull_meV_per_atom": 2, "band_gap_eV": 0.0, "magnetic_order": "none"}, "run_times": {"this_property": ["HSE06 single point with band energies (22 atoms, 12 k-points, bands at 9 k-points): 34 s on 32 vCPUs (Intel Xeon)."]}}